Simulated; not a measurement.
{"formula": "C12H10Cu2N4O8", "space_group": "P2_1/c", "property": "orbital make-up of the electronic states", "method": {"name": "r²SCAN+rVV10, with Löwdin's projections of the states", "program": "our DFT code", "known_error": "In our tests on 61 crystals, our DFT code and VASP agreed within 0.05 eV on a centre and 1 point on a share nine times in ten, but another choice of orbitals often changes a share by 10 to 60% of itself, and typically moves a centre by 0.1 eV, or by 0.3 for an early metal's d and 0.7 for a metal's p."}, "notes": ["Our DFT code projects the states on free atoms' orbitals, made orthogonal by Löwdin's method, and our own script averages over energy, so counts and shares are approximate.", "A shell's centre is the mean energy of the middle 80% of its filled states, over all its element's atoms, and its marks are the means around their 10% and 90% points. Its count includes its share of the bonds, so a formally empty shell has one too.", "What a shell has below the lowest energy that is counted, as in the 2s bands of N, O and F, is left out, so its count can be short.", "Energies are from the valence-band top, and states are counted down to −12 eV. A shell may have gaps between its marks, so its centre is a mean and needn't be a level. Weight in a distant band can pull a mark far out, and the centre too.", "The shares of the highest filled and the lowest empty state are means over any states that are degenerate with them. Those within 0.3 eV can differ, since a flatter band nearby can outweigh that state.", "The rest of the states lies in shells that aren't named, such as most elements' outer s, or in no orbital, as between the atoms. Most metals' empty p shells aren't projected on, so their neighbours' counts and shares take in part of that weight.", "The remaining notes are on the crystal's structure and ground state.", "r²SCAN binds monovalent Cu in oxides too weakly against divalent Cu and the metal, by about 0.1 eV for each Cu atom in our test against measurement. So it makes Cu₂O unstable against CuO and Cu, though the real one is stable.", "Without a U, the gap in r²SCAN+rVV10 of a compound with moments on an open d shell can be several times too narrow.", "r²SCAN+rVV10 can choose the wrong magnetic order, or give one to a crystal that really has none."], "values": {"filled_shells": {"Cu 3d": {"electrons_per_atom": 9.3, "centre_eV": -1.92, "lower_mark_eV": -4.4, "upper_mark_eV": -0.4}, "C 2p": {"electrons_per_atom": 2.2, "centre_eV": -6.03, "lower_mark_eV": -9.3, "upper_mark_eV": -2.6}, "O 2p": {"electrons_per_atom": 4.7, "centre_eV": -3.51, "lower_mark_eV": -7.5, "upper_mark_eV": -0.7}, "N 2p": {"electrons_per_atom": 3.4, "centre_eV": -5.39, "lower_mark_eV": -9.5, "upper_mark_eV": -2.4}, "H 1s": {"electrons_per_atom": 0.7, "centre_eV": -6.35, "lower_mark_eV": -9.6, "upper_mark_eV": -1.5}}, "shares_within_0.3_eV_of_the_valence_band_top_percent": {"Cu 3d": 43, "O 2p": 40, "N 2p": 8, "C 2p": 2, "H 1s": 2, "the rest": 5}, "shares_within_0.3_eV_of_the_conduction_band_bottom_percent": {"C 2p": 32, "Cu 3d": 30, "N 2p": 22, "O 2p": 10, "H 1s": 1, "the rest": 5}, "shares_of_the_highest_filled_state_percent": {"Cu 3d": 56, "O 2p": 36, "N 2p": 3, "C 2p": 1, "H 1s": 1, "the rest": 4}, "shares_of_the_lowest_empty_state_percent": {"Cu 3d": 57, "O 2p": 18, "N 2p": 12, "C 2p": 5, "H 1s": 2, "the rest": 7}}, "structure": {"cell": {"a": 8.704, "b": 7.976, "c": 11.022, "beta": 115.2}, "sites": [["Cu", "4e", 0.0554, 0.1906, 0.2184], ["C", "4e", 0.091, 0.5105, 0.5227], ["C", "4e", 0.1212, 0.5744, 0.1538], ["C", "4e", 0.3078, 0.636, 0.4941], ["C", "4e", 0.3214, 0.1227, 0.4673], ["C", "4e", 0.3582, 0.0465, 0.178], ["C", "4e", 0.4215, 0.5612, 0.6111], ["O", "4e", 0.0372, 0.0519, 0.6536], ["O", "4e", 0.1049, 0.7174, 0.1976], ["O", "4e", 0.2498, 0.2418, 0.3834], ["O", "4e", 0.4353, 0.1433, 0.5808], ["N", "4e", 0.1405, 0.6094, 0.4496], ["N", "4e", 0.1915, 0.0704, 0.1338], ["H", "4e", 0.2178, 0.5656, 0.1141], ["H", "4e", 0.274, -0.0048, 0.4313], ["H", "4e", 0.3495, 0.7162, 0.4343], ["H", "4e", 0.4401, 0.1117, 0.2683], ["H", "4e", 0.4439, 0.0855, 0.8524]], "relaxed_in": "r²SCAN+rVV10", "starting_structure": "a measured one from the Crystallography Open Database"}, "ground_state": {"method": "r²SCAN+rVV10", "program": "our DFT code", "energy_above_hull_meV_per_atom": 236, "magnetic_order": "antiferromagnetic"}, "notes_on_the_results": {"notes": ["The remaining notes are on the crystal's structure and ground state.", "Its volume ends 7% smaller than in the measured structure from which it began. The calculation leaves out thermal and zero-point expansion."]}, "run_times": {"this_property": ["Our DFT code, r²SCAN+rVV10 single point with density of states (72 atoms, 36 k-points, 294-point k-mesh for the density of states, spin-polarised): 15 min on 16 vCPUs (AMD EPYC)."]}}